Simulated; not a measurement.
{"formula": "C12H10F13IN2S", "space_group": "P-1", "property": "relaxed structure and formation energy", "method": {"name": "r²SCAN+rVV10", "program": "dft", "known_error": "On molecular and organic crystals with hydrogen in our tests, none with a Hubbard U, it put 14 formation energies 0.1 eV per atom below their measured enthalpies, and made volumes 5% too small, on average. Its competing phases and elements may have used any of our builds. Put on one zero, their energies agreed within 0.13 meV per atom in nine of ten, but about one magnetic run in fifty ended in another state."}, "notes": ["The values with spin–orbit coupling rest on a further run, with no atom moved. All the others leave it out.", "The hull is built from a list of measured and predicted phases of these elements, in the same method. Most of those were relaxed by a learned potential and then loosely by DFT, which in a few left the potential's cell as it was.", "The formation energy leaves out zero-point energy, which matters with so much hydrogen, and in our tests those of compounds rich in N–H bonds lay 0.06 to 0.19 eV per atom below their measured enthalpies.", "The cohesive energy is relative to free atoms, and not to free molecules.", "An organic compound can lie far above the hull and still keep, since its bonds change only over high barriers.", "The groups are judged by their atoms' distances, and leave out bonds to metals.", "A label such as C1 counts that element's sites, in the structure's order.", "The formation energy is relative to graphite, H₂ molecules, N₂ molecules, orthorhombic S₈, solid I₂ and F₂ molecules.", "Our list of phases has no other structure of this formula, so none was compared.", "In a crystal of molecules, the gap in r²SCAN+rVV10 was typically 35 to 45% narrower than by G₀W₀ in our tests.", "With spin–orbit coupling a gap in r²SCAN+rVV10 is usually too narrow, so it needn't be nearer the real one than the gap without."], "caution": "Some of these results are doubtful; see the notes after them.", "structure": {"cell": {"a": 6.229, "b": 8.742, "c": 16.163, "alpha": 82.64, "beta": 82.33, "gamma": 87.36}, "sites": [["C", "2i", 0.0429, 0.3224, 0.1142], ["C", "2i", 0.1156, 0.5331, 0.2209], ["C", "2i", 0.15, 0.8337, 0.9425], ["C", "2i", 0.1534, 0.6625, 0.348], ["C", "2i", 0.1668, 0.0462, 0.1262], ["C", "2i", 0.1896, 0.7762, 0.4894], ["C", "2i", 0.2393, 0.6893, 0.9547], ["C", "2i", 0.2457, 0.5401, 0.2938], ["C", "2i", 0.2299, 0.8849, 0.6299], ["C", "2i", 0.2794, 0.6634, 0.425], ["C", "2i", 0.3163, 0.7687, 0.567], ["C", "2i", 0.3548, 0.8766, 0.7074], ["H", "2i", 0.0504, 0.501, 0.757], ["H", "2i", 0.115, 0.6428, 0.1804], ["H", "2i", 0.0814, 0.9398, 0.1278], ["H", "2i", 0.1563, 0.4791, 0.9152], ["H", "2i", 0.198, 0.9429, 0.9574], ["H", "2i", 0.2102, 0.0562, 0.1883], ["H", "2i", 0.2437, 0.4292, 0.3335], ["H", "2i", 0.313, 0.0468, 0.0807], ["H", "2i", 0.3778, 0.6474, 0.9854], ["H", "2i", 0.4137, 0.5683, 0.2698], ["N", "2i", 0.0225, 0.1747, 0.1017], ["N", "2i", 0.1165, 0.5946, 0.92], ["S", "2i", 0.2513, 0.3853, 0.1601], ["I", "2i", 0.3619, 0.2465, 0.8937], ["F", "2i", 0.0179, 0.2568, 0.4814], ["F", "2i", 0.0215, 0.8552, 0.6603], ["F", "2i", 0.0587, 0.3624, 0.6232], ["F", "2i", 0.1635, 0.8055, 0.3035], ["F", "2i", 0.1981, 0.9213, 0.4496], ["F", "2i", 0.2782, 0.5189, 0.4666], ["F", "2i", 0.2429, 0.0298, 0.5911], ["F", "2i", 0.3021, 0.6257, 0.6098], ["F", "2i", 0.2709, 0.9845, 0.7541], ["F", "2i", 0.3313, 0.7383, 0.7535], ["F", "2i", 0.4352, 0.0993, 0.315], ["F", "2i", 0.4858, 0.6995, 0.395], ["F", "2i", 0.4741, 0.2024, 0.4598]], "relaxed_in": "r²SCAN+rVV10", "before_relaxation": {"source": "a measured one from the Crystallography Open Database", "space_group": "P-1", "cell": {"a": 6.427, "b": 8.944, "c": 16.368, "alpha": 85.57, "beta": 81.79, "gamma": 86.77}, "sites": [["C", "2i", 0.0411, 0.3221, 0.1096], ["C", "2i", 0.1047, 0.5392, 0.2145], ["C", "2i", 0.1391, 0.8513, 0.9318], ["C", "2i", 0.1458, 0.6643, 0.3429], ["C", "2i", 0.1854, 0.0593, 0.1313], ["C", "2i", 0.1919, 0.7763, 0.484], ["C", "2i", 0.2373, 0.72, 0.9489], ["C", "2i", 0.2378, 0.5529, 0.2823], ["C", "2i", 0.2483, 0.8795, 0.6243], ["C", "2i", 0.2701, 0.6663, 0.4171], ["C", "2i", 0.3148, 0.7634, 0.5595], ["C", "2i", 0.3691, 0.8654, 0.6995], ["H", "2i", 0.0337, 0.4999, 0.7617], ["H", "2i", 0.0809, 0.6387, 0.1856], ["H", "2i", 0.1213, 0.9615, 0.1387], ["H", "2i", 0.161, 0.516, 0.921], ["H", "2i", 0.1805, 0.9469, 0.9433], ["H", "2i", 0.2281, 0.0838, 0.1836], ["H", "2i", 0.254, 0.4534, 0.3123], ["H", "2i", 0.3091, 0.0556, 0.0887], ["H", "2i", 0.3617, 0.7043, 0.9741], ["H", "2i", 0.3796, 0.5835, 0.257], ["N", "2i", 0.0317, 0.1751, 0.1054], ["N", "2i", 0.1235, 0.6115, 0.923], ["S", "2i", 0.2438, 0.411, 0.1423], ["I", "2i", 0.3494, 0.2557, 0.9021], ["F", "2i", 0.011, 0.2475, 0.4873], ["F", "2i", 0.0448, 0.8666, 0.6542], ["F", "2i", 0.0553, 0.3635, 0.6272], ["F", "2i", 0.1417, 0.8046, 0.3062], ["F", "2i", 0.2041, 0.9162, 0.4495], ["F", "2i", 0.2705, 0.5268, 0.4539], ["F", "2i", 0.2754, 0.0182, 0.5888], ["F", "2i", 0.29, 0.6271, 0.5989], ["F", "2i", 0.306, 0.9738, 0.7479], ["F", "2i", 0.3344, 0.7359, 0.7429], ["F", "2i", 0.4258, 0.1291, 0.3234], ["F", "2i", 0.4687, 0.6956, 0.3864], ["F", "2i", 0.4805, 0.2223, 0.4679]]}}, "values": {"formation_energy_eV_per_atom": -0.834, "energy_above_hull_meV_per_atom": 242, "cohesive_energy_eV_per_atom": 4.46, "band_gap_eV": 3.47, "gap_is_direct": false, "least_direct_gap_eV": 3.51, "density_g_per_cm3": 2.26, "volume_Å3_per_atom": 11.09, "magnetic_order": "none", "formation_energy_with_spin_orbit_eV_per_atom": -0.833, "band_gap_with_spin_orbit_eV": 3.29, "least_direct_gap_with_spin_orbit_eV": 3.33, "covalent_groups_of_non_metals_per_formula_unit": {"C12H10F13N2S": 1}, "dimensions_of_bonding": 0, "is_polar": false, "nearest_neighbours_Å": {"H–N": 1.04, "C–H": 1.08, "C–F": 1.33, "C–N": 1.34, "C–S": 1.72, "H–I": 2.39}, "neighbours": {"C1": "2 N at 1.34 and 1.35 Å (107° apart) and 1 S at 1.72 Å", "C2": "2 H at 1.09 Å (110° apart), 1 C at 1.53 Å and 1 S at 1.83 Å (C–C–S 106°)", "C3 and C7": "1 H at 1.08 Å, 1 C at 1.36 Å and 1 N at 1.37 to 1.38 Å (C–C–N 107°)", "C4, C6, C9, C10 and C11": "2 F at 1.34 to 1.36 Å (107 to 110° apart) and 2 C at 1.51 to 1.56 Å", "C5": "3 H at 1.09 Å and 1 N at 1.45 Å", "C8": "2 H at 1.09 Å (109° apart) and 2 C at 1.51 and 1.53 Å (C–C–C 111°)", "C12": "3 F (2 at 1.33 and 1 at 1.34 Å) and 1 C at 1.55 Å", "H1, H2, H3, H5, H6, H7, H8, H9 and H10": "1 C at 1.08 to 1.09 Å", "H4": "1 N at 1.04 Å, facing 1 I at 2.39 Å (N–H···I 161°)", "N1": "3 C (1 at 1.35, 1 at 1.38 and 1 at 1.45 Å)", "N2": "1 H at 1.04 Å and 2 C at 1.34 and 1.37 Å (C–N–C 110°)", "S": "2 C at 1.72 and 1.83 Å (102° apart)", "I": "1 H at 2.39 Å", "F1, F2, F3, F4, F5, F6, F7, F8, F9, F10, F11, F12 and F13": "1 C at 1.33 to 1.36 Å"}, "lowest_mixture_of_other_formulas": [{"formula": "NH4(HF)3F", "space_group": "R3c", "share_of_atoms": 0.44, "formation_energy_eV_per_atom": -1.365, "structure_is_from": "the Materials Project"}, {"formula": "C", "share_of_atoms": 0.261}, {"formula": "CF4", "space_group": "C2/c", "share_of_atoms": 0.234, "formation_energy_eV_per_atom": -2.036, "structure_is_from": "the Materials Project"}, {"formula": "I2", "share_of_atoms": 0.026}, {"formula": "S", "share_of_atoms": 0.026}, {"formula": "N2", "space_group": "P4_2/mnm", "share_of_atoms": 0.015, "formation_energy_eV_per_atom": -0.047, "structure_is_from": "the Materials Project"}], "energy_above_that_mixture_meV_per_atom": 242}, "measured": ["Measured at 173 K: a = 6.427 Å, b = 8.944 Å, c = 16.368 Å, α = 85.57°, β = 81.79° and γ = 86.77° (Hummel et al., Green Chem., 2017; COD 7227985). The relaxed volume is 6.8% smaller. In the measured cell, the relaxed fractional coordinates put the farthest atom 0.54 Å from its measured place."], "notes_on_the_results": {"notes": ["DFT reaches this structure both by itself and after a learned potential has taken the relaxation's first steps. No distortion of lower symmetry was looked for, except any that an order of spins or orbitals brings, so the crystal may be unstable against one.", "Its volume ends 7% smaller than in the measured structure from which it began. The calculation leaves out thermal and zero-point expansion.", "The strongest bonds, judged by their lengths, form separate C₁₂H₁₀N₂SF₁₃ groups and single I atoms, and the shortest contact between those is H–I at 2.39 Å. Between atoms other than H it is F–F at 2.72 Å.", "No moments survive from a start with parallel spins.", "The band gap is indirect, from Γ to the zone-boundary point k = (0.5, 0.5, 0.5). The least direct gap lies at the zone-boundary point k = (0.5, 0.5, 0.5). Here k is in the reciprocal axes of the conventional cell.", "Its band edges weren't searched for again with spin–orbit coupling, so its gap with that may be too wide."]}, "run_times": {"relaxation_and_ground_state": ["The learned potential PET-MAD, first guess at the structure, which DFT may not use (78 atoms): 68 s on 4 vCPUs (AMD EPYC).", "r²SCAN+rVV10 single point, 3 runs (78 atoms): from 11 s to 26 s (both of those: 12 k-points, spin-polarised) on 16 vCPUs, summing to 58 s.", "r²SCAN+rVV10 relaxation, 3 runs (78 atoms): from 48 s (6 k-points, 10 steps) to 84 s (12 k-points, 14 steps) on 16 vCPUs (Intel Xeon), summing to 3.1 min.", "r²SCAN+rVV10 single point with band energies, 3 runs (78 atoms, 12 k-points): from 48 s (bands at 15 k-points) to 94 s (bands at 64 k-points) on 16 vCPUs (Intel Xeon), summing to 3.5 min.", "r²SCAN+rVV10+SOC single point with band energies (78 atoms, 8 k-points, bands at 13 k-points): 70 s on 16 vCPUs (Intel Xeon).", "Together these used 2.4 vCPU-hours."]}}